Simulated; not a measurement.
{"formula": "Y2SiI2", "space_group": "P-3m1", "property": "Bader charges", "method": {"name": "r²SCAN+rVV10, with Bader's analysis of the density", "program": "our DFT code", "known_error": "In our tests on over 100 crystals, our DFT code's and VASP's mean charges of an element differed by 0.01 e in the median, and by about 0.3 e at most, in perchlorates, where our DFT code's match a calculation with all the electrons."}, "notes": ["A Bader charge is not an oxidation state: in a salt it's usually smaller, and in an alloy it also counts how the atoms share the space.", "Our own script averages the atoms' charges, and gives any maximum of the density on a bond between two like atoms of a non-metal or metalloid to those atoms.", "The values leave out spin–orbit coupling."], "caution": "The crystal's structure or ground state is in some doubt; see the notes after the results.", "structure": {"cell": {"a": 4.203, "c": 10.602}, "sites": [["Y", "2d", "1/3", "2/3", 0.1464], ["Si", "1a", 0, 0, 0], ["I", "2d", "1/3", "2/3", 0.6644]], "relaxed_in": "r²SCAN+rVV10", "starting_structure": "a calculated one from the Alexandria database"}, "values": {"mean_charges_e": {"Y": 1.78, "Si": -2.13, "I": -0.71}, "mean_basin_volumes_Å3": {"Y": 16.4, "Si": 35.8, "I": 46.6}}, "ground_state": {"method": "r²SCAN+rVV10", "program": "our DFT code", "energy_above_hull_meV_per_atom": 0, "magnetic_order": "none"}, "notes_on_the_results": {"notes": ["The remaining notes are on the crystal's structure and ground state.", "In r²SCAN+rVV10, a gap as narrow as this crystal's is often half the real one, or less."]}, "run_times": {"this_property": ["Our DFT code, r²SCAN+rVV10 single point with Bader charges (5 atoms, 243 k-points): 17 s on 4 vCPUs (Intel Xeon)."]}}